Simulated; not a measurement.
{"formula": "CaSn2S4", "space_group": "Ama2", "property": "refractive index and optical absorption", "method": {"name": "r²SCAN+rVV10 by independent particles, moved to HSE06's gap, without excitons, local fields, phonons or spin–orbit coupling", "program": "dft", "known_error": "In our tests on 54 crystals with direct gaps over 1.2 eV, it missed the refractive index measured below the gap by 3% on average, while Abbe numbers were about a quarter too high, and absorption near the edge was often only half the measured."}, "notes": ["The onsets share the error of HSE06's gap. In our tests on 150 semiconductors to which it gave 1 to 4 eV, HSE06 missed the measured gap by 0.3 eV on average, and was up to about 1 eV too narrow in ionic ones.", "Coordinates of k are in the reciprocal axes of the conventional cell.", "The remaining notes are on the crystal's structure and ground state.", "The gap in r²SCAN+rVV10 is typically 20 to 30% too narrow, by our tests."], "caution": "Some of these results are doubtful; see the notes after them.", "structure": {"cell": {"a": 9.545, "b": 9.908, "c": 7.206}, "sites": [["Ca", "4a", 0, 0, 0], ["Sn", "4b", 0.25, 0.192, 0.4576], ["Sn", "4b", 0.25, 0.279, 0.9694], ["S", "4b", 0.25, 0.0643, 0.8044], ["S", "4b", 0.25, 0.4686, 0.7623], ["S", "8c", 0.0452, 0.2679, 0.1585]], "relaxed_in": "r²SCAN+rVV10", "starting_structure": "a calculated one from the Open Quantum Materials Database"}, "values": {"refractive_index_at_long_wavelengths": 2.8, "electronic_permittivity": 7.86, "refractive_index_at_589_nm": 3.27, "refractive_index_at_589_nm_by_polarisation": {"along a": 3.29, "along b": 3.07, "along c": 3.43}, "birefringence_at_long_wavelengths": 0.209, "birefringence_at_589_nm": 0.37, "abbe_number": null, "onset_of_direct_absorption_at_1_per_μm_eV": 2.36, "onset_above_band_gap_eV": 0.46, "onset_of_direct_absorption_at_10_per_μm_eV": 2.43, "direct_absorption_at_589_nm_per_μm": 0, "efficiency_of_an_ideal_solar_cell_0.5_μm_thick_by_direct_absorption_percent": 11.7}, "ground_state": {"method": "r²SCAN+rVV10", "program": "dft", "energy_above_hull_meV_per_atom": 81, "magnetic_order": "none"}, "notes_on_the_results": {"notes": ["Every transition is moved up by 0.37 eV, which makes the least direct gap 2.36 eV, as in HSE06. The band gap in HSE06 is 1.90 eV, and without phonons nothing is absorbed between the two.", "The transition across r²SCAN+rVV10's least direct gap, at a point near k = (0.14, 1, 0), is allowed: its Kane energy 2|p|²/m is 1.83 eV, as a mean over polarisations (3.9 along a, 0.00 along b and 1.6 along c).", "The polarisations' onsets lie close together: their spread, from where one reaches 1 per μm to where all do, is 0.01 eV.", "Up to 9 eV, the mean ε₂, smoothed by 0.1 eV, has peaks of 9.6 at 3.8 eV and 9.0 at 6.3 eV.", "The mean index rises by 0.6325 from 656 to 486 nm, for an Abbe number of 3.6, which doesn't count, since the crystal absorbs at or near those wavelengths.", "Sunlight (AM1.5G) offers 17.0 mA/cm² above the band gap of 1.90 eV, of which a film 500 nm thick on a mirror, with no reflection at its front, absorbs 8.0 by direct transitions. With only the radiative loss of a perfect absorber with that gap, a film's efficiency would be 11.7%. With so indirect a gap a real film also absorbs with a phonon's help, as silicon does, and could be far more efficient.", "Spin–orbit coupling, which is left out, narrows the least direct gap by 0.14 eV, and may move the onsets by as much."]}, "run_times": {"this_property": ["HSE06 single point with band energies (14 atoms, 32 k-points, bands at 1 k-point): 20 s on 16 vCPUs (AMD EPYC).", "r²SCAN+rVV10 single point with independent-particle optics (14 atoms, 48 k-points, 24-point k-mesh for the optics, 135 bands, k·p interpolation between the k-points): 63 s on 4 vCPUs (AMD EPYC).", "r²SCAN+rVV10 single point with independent-particle optics (14 atoms, 48 k-points, 1 k-point for the optics, 35 empty bands): 34 s on 4 vCPUs (AMD EPYC).", "Together these used 12 vCPU-minutes."]}}